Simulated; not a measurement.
{"formula": "Li2ZrF6", "space_group": "P-31m", "property": "relaxed structure and ground state", "method": {"name": "PBE", "program": "dft", "in_general": "The crystal is relaxed with density functional theory in a plane-wave PAW code, using PBE, a GGA functional, with spin. DFT starts from a learned potential's guess (PET-MAD or PET-OMat) where that lies near the starting structure, and from the starting structure too where the guess goes far. A few collinear magnetic orders are tried wherever a moment survives, and the relaxation keeps the starting symmetry unless such an order lowers it. All this is at 0 K, for perfectly ordered crystals, without zero-point energy, spin–orbit coupling, a Hubbard U or long-range dispersion forces."}, "values": {"volume_Å3_per_atom": 11.57, "density_g_per_cm3": 3.49, "formation_energy_eV_per_atom": -3.42, "band_gap_eV": 6.76, "least_direct_gap_eV": 6.84, "magnetic_order": "none"}, "structure": {"cell": {"a": 5.059, "c": 4.7}, "sites": [["Li", "2c", "1/3", "2/3", 0], ["Zr", "1b", 0, 0, 0.5], ["F", "6k", 0.3255, 0, 0.2449]], "relaxed_in": "PBE", "starting_structure": "a measured one from the Crystallography Open Database", "before_relaxation": {"space_group": "P-31m", "cell": {"a": 4.973, "c": 4.658}, "sites": [["Li", "2c", "1/3", "2/3", 0], ["Zr", "1b", 0, 0, 0.5], ["F", "6k", 0.3276, 0, 0.245]]}}, "measured": ["Measured at an unlisted temperature: a = 4.973 Å and c = 4.658 Å (Brunton, Acta Crystallographica B 29, 2294, 1973; COD 2106851). The relaxed volume is 4.4% larger. In the measured cell, the relaxed fractional coordinates put every atom within 0.01 Å of its measured place."], "notes_on_the_results": {"notes": ["Relaxed Li₂ZrF₆: space group P-31m, 9 atoms in the primitive cell, 11.57 Å³ per atom, 3.49 g/cm³", "Neighbours: Li has 6 F at 2.06 Å [LiF₆ octahedron]. Zr has 6 F at 2.04 Å [ZrF₆ octahedron]. F has 1 Zr at 2.04 Å and 2 Li at 2.06 Å. The shortest Li–Li distance is 2.92 Å and Li–Zr 3.75 Å.", "Formation energy: −3.420 eV per atom, from bcc Li (space group Im-3m), hcp Zr (space group P6_3/mmc) and F₂ molecules.", "Magnetism: no moments survive from a start with parallel spins.", "Band gap (PBE): 6.76 eV, indirect, from Γ to M. The least direct gap is 6.84 eV, at a point near k = (0.56, −0.12, 0.2). Here k is in the reciprocal axes of the conventional cell."]}, "run_times": {"this_calculation": ["PBE single point, 2 runs (9 atoms): 3 s (5×5×5 k-mesh, spin-polarised) and 5 s (8×8×8 k-mesh) on 4 vCPUs (AMD EPYC).", "PBE relaxation (9 atoms, 5×5×5 k-mesh, 6 steps): 4 s on 4 vCPUs (AMD EPYC).", "PBE single point with band energies, 3 runs (9 atoms, 96 k-points): from 3 s (bands at 33 k-points) to 4 s (bands at 32 k-points) on 4 vCPUs (AMD EPYC), summing to 11 s.", "Together these used 92 vCPU-seconds."]}}